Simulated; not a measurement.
{"formula": "Ga2GeO5", "space_group": "Pnnm", "property": "Raman spectrum", "method": {"name": "harmonic modes at Γ, from force constants, Born charges and Raman tensors by perturbation theory in r²SCAN, with Placzek's formula for a powder's areas at 532 nm and 300 K, off resonance", "program": "The DFT code, with our own scripts for the modes, their symmetries and their areas", "known_error": "In our tests on 40 insulators, half of 110 measured Raman lines were met within 1.4%, and nine in ten within 7%; the line of largest area was the one that is measured strongest in 8 of 10 crystals (whose spectra we took from memory), and no efficiency was set against a measured one."}, "notes": ["Strongest means of largest area. Widths aren't calculated, and a narrow line may stand taller.", "Only a few kinds of bond are examined in naming a mode's motion, so it may also stretch others.", "The remaining notes are on the crystal's structure and ground state.", "The gap in r²SCAN is typically 20 to 30% too narrow, by our tests."], "caution": "Some of these results are doubtful; see the notes after them.", "structure": {"cell": {"a": 8.12, "b": 8.286, "c": 5.842}, "sites": [["Ga", "4e", 0, 0, 0.2437], ["Ga", "4g", 0.1304, 0.3601, 0], ["Ge", "4g", 0.2464, 0.7511, 0], ["O", "4g", 0.0741, 0.1367, 0], ["O", "4g", 0.1003, 0.5983, 0], ["O", "4g", 0.4309, 0.638, 0], ["O", "8h", 0.229, 0.8732, 0.2439]], "relaxed_in": "r²SCAN", "starting_structure": "a calculated one from the Materials Cloud three-dimensional crystals database, as copied in the data set Massive Atomic Diversity"}, "values": {"lines_allowed_by_symmetry": 48, "strongest_line_cm-1": 248, "strongest_line_percent_of_area": 17, "strongest_line_efficiency_1e-9_per_cm_per_sr": 31, "total_efficiency_1e-9_per_cm_per_sr": 190, "lines": [{"frequency_cm-1": 24, "symmetry": "B3g", "area_percent_of_strongest": null, "kinetic_energy_and_motion": "O 80%, Ge 16%"}, {"frequency_cm-1": 91, "symmetry": "B2g", "area_percent_of_strongest": 1, "kinetic_energy_and_motion": "Ga 83%"}, {"frequency_cm-1": 104, "symmetry": "B3g", "area_percent_of_strongest": "<1", "kinetic_energy_and_motion": "Ga 99%"}, {"frequency_cm-1": 118, "symmetry": "B2g", "area_percent_of_strongest": 2, "kinetic_energy_and_motion": "Ga 50%, Ge 27%, O 23%"}, {"frequency_cm-1": 127, "symmetry": "B3g", "area_percent_of_strongest": "<1", "kinetic_energy_and_motion": "Ga 40%, O 34%, Ge 26%"}, {"frequency_cm-1": 166, "symmetry": "Ag", "area_percent_of_strongest": 6, "kinetic_energy_and_motion": "Ge 49%, Ga 26%, O 25%"}, {"frequency_cm-1": 174, "symmetry": "B2g", "area_percent_of_strongest": "<1", "kinetic_energy_and_motion": "Ga 82%, O 18%"}, {"frequency_cm-1": 177, "symmetry": "B3g", "area_percent_of_strongest": 4, "kinetic_energy_and_motion": "Ga 82%, O 15%"}, {"frequency_cm-1": 180, "symmetry": "B1g", "area_percent_of_strongest": 4, "kinetic_energy_and_motion": "Ge 38%, O 32%, Ga 30%"}, {"frequency_cm-1": 181, "symmetry": "B2g", "area_percent_of_strongest": 2, "kinetic_energy_and_motion": "O 93%"}, {"frequency_cm-1": 196, "symmetry": "Ag", "area_percent_of_strongest": 17, "kinetic_energy_and_motion": "Ge 52%, O 28%, Ga 20%"}, {"frequency_cm-1": 202, "symmetry": "Ag", "area_percent_of_strongest": 23, "kinetic_energy_and_motion": "Ga 85%"}, {"frequency_cm-1": 212, "symmetry": "B1g", "area_percent_of_strongest": "<1", "kinetic_energy_and_motion": "O 52%, Ge 32%, Ga 16%"}, {"frequency_cm-1": 224, "symmetry": "B1g", "area_percent_of_strongest": 3, "kinetic_energy_and_motion": "Ga 63%, O 23%"}, {"frequency_cm-1": 248, "symmetry": "Ag", "area_percent_of_strongest": 100, "kinetic_energy_and_motion": "O 63%, Ge 20%, Ga 17%"}, {"frequency_cm-1": 254, "symmetry": "B2g", "area_percent_of_strongest": "<1", "kinetic_energy_and_motion": "O 70%, Ga 30%"}, {"frequency_cm-1": 261, "symmetry": "B1g", "area_percent_of_strongest": 4, "kinetic_energy_and_motion": "O 41%, Ga 40%, Ge 19%"}, {"frequency_cm-1": 267, "symmetry": "B1g", "area_percent_of_strongest": 2, "kinetic_energy_and_motion": "Ge 46%, O 44%"}, {"frequency_cm-1": 269, "symmetry": "B3g", "area_percent_of_strongest": 4, "kinetic_energy_and_motion": "O 67%, Ga 31%"}, {"frequency_cm-1": 285, "symmetry": "Ag", "area_percent_of_strongest": 9, "kinetic_energy_and_motion": "O 70%, Ga 25%"}, {"frequency_cm-1": 301, "symmetry": "B2g", "area_percent_of_strongest": 3, "kinetic_energy_and_motion": "O 40%, Ge 31%, Ga 29%"}, {"frequency_cm-1": 306, "symmetry": "Ag", "area_percent_of_strongest": 79, "kinetic_energy_and_motion": "O 87%"}, {"frequency_cm-1": 314, "symmetry": "B3g", "area_percent_of_strongest": 2, "kinetic_energy_and_motion": "O 46%, Ge 29%, Ga 25%"}, {"frequency_cm-1": 318, "symmetry": "B1g", "area_percent_of_strongest": "<1", "kinetic_energy_and_motion": "O 69%, Ga 27%"}, {"frequency_cm-1": 343, "symmetry": "B1g", "area_percent_of_strongest": 3, "kinetic_energy_and_motion": "Ga 76%, O 18%"}, {"frequency_cm-1": 373, "symmetry": "Ag", "area_percent_of_strongest": 19, "kinetic_energy_and_motion": "O 46%, Ge 27%, Ga 27%"}, {"frequency_cm-1": 388, "symmetry": "B3g", "area_percent_of_strongest": 5, "kinetic_energy_and_motion": "O 95%"}, {"frequency_cm-1": 392, "symmetry": "Ag", "area_percent_of_strongest": 15, "kinetic_energy_and_motion": "Ga 73%, O 20%"}, {"frequency_cm-1": 394, "symmetry": "B2g", "area_percent_of_strongest": 3, "kinetic_energy_and_motion": "O 94%"}, {"frequency_cm-1": 435, "symmetry": "B1g", "area_percent_of_strongest": 1, "kinetic_energy_and_motion": "O 64%, Ga 24%"}, {"frequency_cm-1": 477, "symmetry": "B2g", "area_percent_of_strongest": 2, "kinetic_energy_and_motion": "O 78%"}, {"frequency_cm-1": 481, "symmetry": "Ag", "area_percent_of_strongest": 58, "kinetic_energy_and_motion": "O 89%"}, {"frequency_cm-1": 484, "symmetry": "B3g", "area_percent_of_strongest": 3, "kinetic_energy_and_motion": "O 80%"}, {"frequency_cm-1": 531, "symmetry": "B1g", "area_percent_of_strongest": 4, "kinetic_energy_and_motion": "O 93%"}, {"frequency_cm-1": 557, "symmetry": "Ag", "area_percent_of_strongest": 9, "kinetic_energy_and_motion": "O 82%"}, {"frequency_cm-1": 569, "symmetry": "B3g", "area_percent_of_strongest": 2, "kinetic_energy_and_motion": "O 95%"}, {"frequency_cm-1": 571, "symmetry": "B2g", "area_percent_of_strongest": "<1", "kinetic_energy_and_motion": "O 97%"}, {"frequency_cm-1": 611, "symmetry": "B1g", "area_percent_of_strongest": 15, "kinetic_energy_and_motion": "O 92%"}, {"frequency_cm-1": 743, "symmetry": "Ag", "area_percent_of_strongest": 2, "kinetic_energy_and_motion": "O 96%"}, {"frequency_cm-1": 745, "symmetry": "B1g", "area_percent_of_strongest": "<1", "kinetic_energy_and_motion": "O 96%"}, {"frequency_cm-1": 754, "symmetry": "B3g", "area_percent_of_strongest": 23, "kinetic_energy_and_motion": "O 87%; stretches Ge–O"}, {"frequency_cm-1": 755, "symmetry": "B2g", "area_percent_of_strongest": "<1", "kinetic_energy_and_motion": "O 86%; stretches Ge–O"}, {"frequency_cm-1": 801, "symmetry": "Ag", "area_percent_of_strongest": 18, "kinetic_energy_and_motion": "O 92%; stretches Ge–O"}, {"frequency_cm-1": 815, "symmetry": "Ag", "area_percent_of_strongest": 82, "kinetic_energy_and_motion": "O 96%; stretches Ge–O"}, {"frequency_cm-1": 826, "symmetry": "B1g", "area_percent_of_strongest": 10, "kinetic_energy_and_motion": "O 93%; stretches Ge–O"}, {"frequency_cm-1": 846, "symmetry": "B1g", "area_percent_of_strongest": 8, "kinetic_energy_and_motion": "O 90%; stretches Ge–O"}, {"frequency_cm-1": 933, "symmetry": "Ag", "area_percent_of_strongest": 40, "kinetic_energy_and_motion": "O 95%; stretches Ge–O"}, {"frequency_cm-1": 948, "symmetry": "B1g", "area_percent_of_strongest": 15, "kinetic_energy_and_motion": "O 92%; stretches Ge–O"}], "optical_modes_by_where_symmetry_allows_them": {"Raman": "14Ag + 14B1g + 10B2g + 10B3g", "infrared": "8B1u + 14B2u + 14B3u", "neither Raman nor infrared": "9Au"}, "mean_electronic_permittivity": 3.28}, "ground_state": {"method": "r²SCAN", "program": "dft", "energy_above_hull_meV_per_atom": 14, "magnetic_order": "none"}, "notes_on_the_results": {"notes": ["Its lines under 50 cm⁻¹ aren't counted among the strongest, in the shares or in the efficiencies. They lie close to the laser's own line, and their areas go nearly as the inverse square of an unsure frequency. As calculated, and in percent of the strongest line above 50 cm⁻¹, the area is under 1 at 24 cm⁻¹.", "The line at 815 cm⁻¹ is 82% as strong as the strongest, so a small error could make them change places.", "In the vibration at 248 cm⁻¹, with the largest move of an atom taken as 0.1 Å, the first-order changes of length include −0.02 to +0.06 Å for Ga–O (1.89 to 2.14 Å long, and changing most at 1.99).", "In its harmonic spectrum, by frozen waves, a mode at Γ or on the zone's boundary is too soft, beside the calculation's noise, to be sure of its frequency or that it's real."]}, "run_times": {"this_property": ["r²SCAN DFPT Γ-point phonons, permittivity and Born charges with their ground state (32 atoms, 24 k-points, further k-points of its own for the field's response): 1.9 min on 16 vCPUs (AMD EPYC).", "r²SCAN DFPT Raman tensors and χ⁽²⁾ with their ground state (32 atoms, 12 k-points, 45-point k-mesh for the density and further k-points of its own for the field's response): 6.4 min on 16 vCPUs (AMD EPYC).", "Together these used 2.2 vCPU-hours."]}}